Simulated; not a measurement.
{"formula": "NdNi2Bi2", "space_group": "P4/nmm", "property": "orbital make-up of the electronic states", "method": {"name": "r²SCAN, with Löwdin's projections of the states", "program": "our DFT code", "known_error": "In our tests on 61 crystals, our DFT code and VASP agreed within 0.05 eV on a centre and 1 point on a share nine times in ten, but another choice of orbitals often changes a share by 10 to 60% of itself, and typically moves a centre by 0.1 eV, or by 0.3 for an early metal's d and 0.7 for a metal's p."}, "notes": ["Our DFT code projects the states on free atoms' orbitals, made orthogonal by Löwdin's method, and our own script averages over energy, so counts and shares are approximate.", "A shell's centre is the mean energy of the middle 80% of its filled states, over all its element's atoms, and its marks are the means around their 10% and 90% points. Its count includes its share of the bonds, so a formally empty shell has one too.", "Energies are from the Fermi level, and states are counted down to −12 eV, or −17 for Nd 5d, Bi 6s and Bi 6p. A shell may have gaps between its marks, so its centre is a mean and needn't be a level. Weight in a distant band can pull a mark far out, and the centre too.", "Densities of states are of both spins, and are converged to about 5%, except beside narrow peaks and in dips. Those at the Fermi level are averaged over about 0.1 eV, so beside a steep edge they take in its tail.", "The rest of the states lies in shells that aren't named, such as most elements' outer s, or in no orbital, as between the atoms. Most metals' empty p shells aren't projected on, so their neighbours' counts and shares take in part of that weight.", "The d shell of Nd is wide enough to take in part of the neighbours' states, so its weight in the filled states and at the Fermi level can be too high.", "These states are calculated without spin–orbit coupling, which would split Bi 6p.", "The remaining notes are on the crystal's structure and ground state.", "Nd is calculated as trivalent, with its 4f electrons held in the core, so their moment and levels are left out. Its PAW file is pslibrary's, regenerated with an added f projector that was set by agreement with VASP.", "The ground state's values with spin–orbit coupling are our DFT code's without it, plus the changes that VASP finds in r²SCAN, since our DFT code can't add it with our PAW files that hold 4f electrons in the core."], "values": {"filled_shells": {"Nd 5d": {"electrons_per_atom": 2.3, "centre_eV": -2.38, "lower_mark_eV": null, "upper_mark_eV": -0.4}, "Ni 3d": {"electrons_per_atom": 9.0, "centre_eV": -1.72, "lower_mark_eV": -3.1, "upper_mark_eV": -0.8}, "Bi 6s": {"electrons_per_atom": 1.7, "centre_eV": -11.66, "lower_mark_eV": -12.9, "upper_mark_eV": -7.0}, "Bi 6p": {"electrons_per_atom": 3.5, "centre_eV": -3.69, "lower_mark_eV": -5.7, "upper_mark_eV": -1.2}}, "states_at_the_fermi_level_per_eV_per_atom": 0.43, "mean_states_per_eV_per_atom_in_ranges_from_the_fermi_level": {"−1.5 to 0 eV": 1.08, "−0.3 to 0 eV": 0.51, "0 to 0.3 eV": 0.38, "0 to 1.5 eV": 0.38}, "shares_at_the_fermi_level_percent": {"Ni 3d": 44, "Bi 6p": 24, "Nd 5d": 22, "Bi 6s": 3, "the rest": 6}, "states_at_the_fermi_level_per_eV_per_atom_of_its_element": {"Nd 5d": 0.48, "Ni 3d": 0.47, "Bi 6s": 0.028, "Bi 6p": 0.26}}, "structure": {"origin_choice": 2, "cell": {"a": 4.617, "c": 10.128}, "sites": [["Nd", "2c", 0.25, 0.25, 0.2302], ["Ni", "2a", 0.75, 0.25, 0], ["Ni", "2c", 0.25, 0.25, 0.6244], ["Bi", "2b", 0.75, 0.25, 0.5], ["Bi", "2c", 0.25, 0.25, 0.8752]], "relaxed_in": "r²SCAN", "starting_structure": "a calculated one from the Materials Project"}, "ground_state": {"method": "r²SCAN", "program": "our DFT code", "energy_above_hull_meV_per_atom": 127, "magnetic_order_without_4f_moments": "none"}, "notes_on_the_results": {"notes": ["Part of Nd 5d lies far down, among the s bands, which pull its lower mark down to −7.5 eV, so that isn't given as a value.", "Within 1.5 eV of the Fermi level the density of states, per eV and atom and averaged over about 0.1 eV, is highest (2.98) at the lower end of that range. Within 1.5 eV of the Fermi level it is lowest (0.28) at +0.90 eV."]}, "run_times": {"this_property": ["Our DFT code, r²SCAN single point with density of states (10 atoms, 256 k-points, 1,372-point k-mesh for the density of states): 27 s on 16 vCPUs (AMD EPYC)."]}}